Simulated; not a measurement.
{"formula": "Y2O3", "space_group": "Pnma", "property": "point defect", "of": {"defect": "S on O's site", "site": ["O", "4c", 0.0255, 0.25, 0.3916]}, "method": {"name": "r²SCAN supercell at one k-point, searched from several starting structures in PBEsol, relaxed in VASP, given its energies by single points in our DFT code, corrected for its size, and set against HSE06's band edges", "program": "VASP 6.6.1 for the supercells' structures, with our DFT code for their energies, our DFT code for the band edges and the permittivity, and pydefect 0.10.1 for the correction", "known_error": "This sort of defect wasn't checked systematically, but donors' levels deeper than 0.1 eV were 0.4 eV from measured ones on average, and anion vacancies' 0.6 eV; formation energies were 0.5 eV off for Schottky and Frenkel pairs, nearly all in halides, and a like calculation of neutral oxygen vacancies was 0.8 eV off. All those tests but the oxygen vacancies' had VASP's energies for the supercells, and not our DFT code's. The cells weren't relaxed again in our DFT code, which would usually change the energies only slightly."}, "notes": ["The remaining notes are on the crystal's structure and ground state.", "The gap in r²SCAN is typically 20 to 30% too narrow, by our tests."], "caution": "The crystal's structure or ground state is in some doubt; see the notes after the results.", "structure": {"cell": {"a": 5.975, "b": 3.315, "c": 12.926}, "sites": [["Y", "4c", 0.1822, 0.25, 0.198], ["Y", "4c", 0.2594, 0.25, 0.9492], ["O", "4c", 0.0255, 0.25, 0.3916], ["O", "4c", 0.1287, 0.25, 0.7806], ["O", "4c", 0.3614, 0.25, 0.5631]], "relaxed_in": "r²SCAN", "starting_structure": "a calculated one from the Materials Cloud three-dimensional crystals database, as copied in the data set Massive Atomic Diversity"}, "values": {"host_band_gap_eV": 4.28, "stable_charges": [4, 2, 0], "further_charges_may_be_stable": true, "transition_levels": [{"charges": "+4/+2", "above_valence_band_eV": 1.14, "below_conduction_band_eV": 3.14}, {"charges": "+2/0", "above_valence_band_eV": 1.34, "below_conduction_band_eV": 2.93}], "formation_energy_with_fermi_level_at_valence_band_top_eV": {"+4": null, "+3": -0.35, "+2": 0.18, "0": 2.86}, "formation_energy_with_fermi_level_in_mid_gap_eV": 2.86, "growth_for_these_energies": {"favours_the_defect": "most", "chemical_potentials_from_elements_at_0_K_eV": {"S": -0.97, "O": -2.25}, "in_equilibrium_with": ["solid Y₂O₂S from the Materials Project"]}}, "ground_state": {"method": "r²SCAN", "program": "our DFT code", "energy_above_hull_meV_per_atom": 101, "magnetic_order": "none"}, "notes_on_the_results": {"notes": ["Charges from +4 to −2 were calculated, in a supercell of 120 atoms whose images lie 11.6 Å apart. There, at one mean-value k-point, away from Γ, VASP relaxed 26 defect structures with PBEsol, and then, with r²SCAN, the best at each charge that the defect held. A relaxation stops, often at its first step in the second functional, once it is predicted to gain under 4 meV more in the first or 8 meV in the second, and that gain is counted. One that runs out of steps may have up to 50 meV left. The size correction (after Kumagai and Oba) uses a static permittivity of 20 to 31 by axis. Of three sites it is on the one that is lowest at a charge of 0, by 0.15 and 0.21 eV in PBEsol. Its other charges were started only there, and on another site its levels may differ.", "Aligned by the mean electrostatic potential, HSE06's valence-band top lies 0.76 eV below r²SCAN's, and its conduction-band bottom 0.21 eV above r²SCAN's, whose gap is 3.30 eV with the supercell's settings. Unless it is said below, a deep level stays put while those edges move, so its depth changes by that edge's shift.", "The formation energies and levels are from single points in our DFT code with r²SCAN, at the same k-point, on the structures that VASP relaxed: the perfect cell's and the defect's at charges of +4, +3, +2, +1 and 0, and also as the trapped hole distorts it. The elements' energies are our DFT code's too, as the chemical potentials are. The structures, the spins, the orbitals that decide which states count and the relaxation that follows a capture are VASP's. So are r²SCAN's own gap and band edges above.", "The level (+4/+2) takes more than one electron at once (negative U), and there the charge +3 lies 0.60 eV higher. The level (+2/0) takes more than one electron at once (negative U), and there the charge +1 lies 0.32 eV higher with its hole self-trapped (and its self-interaction taken out).", "At a charge of 0, it has 5 Y at 2.52 to 2.69 Å and 4 O at 2.94 Å, where O had 5 Y at 2.23 to 2.67 Å and 4 O at 2.91 Å. At a charge of +2, it has 1 O at 1.71 Å and 3 Y at 2.55 to 2.87 Å, where O had 5 Y at 2.23 to 2.67 Å (of which 2 Y are now 2.56 to 2.78 Å away), and lies 0.4 Å off the site, and one O atom has moved 0.8 Å towards the defect's site. At a charge of +4, it has 2 O at 1.61 Å and 1 Y at 2.53 Å, where O had 5 Y at 2.23 to 2.67 Å (of which 4 Y are now 2.58 to 3.46 Å away), and lies 1.1 Å off the site.", "The following capture's numbers are only for information, and aren't settled, since one of its two states is never stable. At a charge of +1 the defect can capture an electron from the conduction-band bottom, which frees 3.25 eV. The atoms then move, and give 1.01 eV to phonons, so the emission peaks at 2.24 eV. Of that relaxation, 0.31 eV is the correction for the cell's size, mostly for the ions' polarisation beyond it. The motion and its forces are only those within the cell. By the forces that set off that motion, the phonons' mean energy is 52 meV, and so the Huang–Rhys factor is 19. That makes the band 0.54 eV wide at half its height in the cold, and 0.62 eV at 300 K. The two states' parabolas cross 1.2 eV up, which is the classical barrier to capture without light. Any error in HSE06's gap passes into these energies. This capture is at the level (+1/0), 1.02 eV above the valence-band top and 3.25 eV below the conduction-band bottom. That isn't among the levels above, since the state at a charge of +1 misses being stable by 0.32 eV where it comes nearest. In that state the hole traps itself. 40% of its orbital is on one S, with 26% on one O and 9% on one Y nearby. The S's 5 bonds to Y, of 2.52 to 2.69 Å, change by between −0.01 and +0.09 Å. Stiff modes rule the phonons' mean energy, so the Huang–Rhys factor is a lower bound. In our tests in GaN, this method's emission peaks were 0.15 to 0.9 eV too low.", "With the Fermi level at the valence-band top, the formation energy is 1.84 eV at a charge of +1. By these runs that charge is never stable.", "O₂ is taken as no richer than at 1000 K and 1 bar, and all else is at 0 K. With the Fermi level near enough to the valence-band top its energy is below zero, so it would form until it had pushed the Fermi level back.", "The size correction reaches 1.5 eV, so the energy at a charge of +4 is less sure. No charge more positive than +4 was calculated, though it may reach one, so a level may be missing, and the formation energy too high. An electron that might trap itself beside it wasn't sought. Only the nearest neighbours are listed, so longer bonds may be left out. HSE06 often makes so wide a gap too narrow, by a few tenths of an eV or, in the widest, by over 2 eV, so levels may lie further from one edge or both than is given, and one just inside the true gap may be missed. The edges' error also passes into the formation energies of charged states, and of those with a shallow or localised carrier.", "With two or more holes, this defect may have a lower structure than the search found, since the atoms around it can then bond or move in more ways than were tried. So the values that this is likeliest to change aren't given, and the others are for the structures that were found.", "The remaining notes are on the crystal's structure and ground state.", "The crystal lies 101 meV per atom above another structure of this formula, a measured one (COD 1513300) in space group Ia-3."]}, "run_times": {"this_property": ["Our DFT code, r²SCAN single point, 8 runs: from 11 s (20 atoms, 36 k-points) to 1.7 min (120 atoms, 1 k-point, spin-polarised, charged cell) on 4 vCPUs, summing to 6.7 min.", "Our DFT code, HSE06 single point with band energies (20 atoms, 24 k-points, bands at 2 k-points): 54 s on 16 vCPUs (AMD EPYC).", "Our DFT code, r²SCAN single point with band energies, 2 runs (20 atoms, 135 k-points): 18 s (bands at 4 k-points) and 52 s (bands at 16 k-points) on 4 vCPUs.", "Our DFT code, r²SCAN DFPT Γ-point phonons, permittivity and Born charges with their ground state (20 atoms, 36 k-points, further k-points of its own for the field's response): 48 s on 16 vCPUs (AMD EPYC).", "pydefect, finite-size charge corrections, 35 runs: 2 to 10 s each on 4 vCPUs (AMD EPYC), summing to 1.8 min.", "Its runs, timed or not, include those on the perfect crystal, and any on an element, but not those behind its hull of competing phases."]}}